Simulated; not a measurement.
{"formula": "Sr2TeS", "space_group": "R-3m", "property": "band gap under pressure", "method": {"name": "r²SCAN+rVV10, from cells of slightly less and more volume with the shape and atoms relaxed, at 0 K", "program": "our DFT code", "known_error": "In our tests of r²SCAN on nine mostly stiff crystals without moments, the gap's dE/d ln V was on average 1.0 eV from the measured one and its dE/dP 7 meV per GPa, though a soft crystal's error per GPa can be many times that."}, "notes": ["The slopes leave out spin–orbit coupling, which can change them.", "The remaining notes are on the crystal's structure and ground state.", "The gap in r²SCAN+rVV10 is typically 20 to 30% too narrow, by our tests.", "With spin–orbit coupling a gap in r²SCAN+rVV10 is usually too narrow, so it needn't be nearer the real one than the gap without."], "structure": {"cell": {"a": 4.47, "c": 22.08}, "sites": [["Sr", "6c", 0, 0, 0.2421], ["Te", "3a", 0, 0, 0], ["S", "3b", 0, 0, 0.5]], "relaxed_in": "r²SCAN+rVV10", "starting_structure": "a calculated one from the Alexandria database"}, "values": {"gap_slope_with_pressure_meV_per_GPa": -63.3, "gap_slope_with_log_volume_eV": 2.79, "least_direct_gap_slope_with_log_volume_eV": 2.03, "hydrostatic_bulk_modulus_GPa": 44.0}, "ground_state": {"method": "r²SCAN+rVV10", "program": "our DFT code", "energy_above_hull_meV_per_atom": 42, "band_gap_eV": 1.98, "band_gap_with_spin_orbit_eV": 1.75, "magnetic_order": "none"}, "repeats": [{"of": "a calculation under pressure", "report": ["This is VASP's calculation of the response to pressure, in r²SCAN+rVV10, after the crystal was relaxed again.", "Under pressure: with 2% less and more volume (steps of 0.02 in ln V), and the shape and atoms relaxed, the pressure changes by +0.92 and −0.84 GPa, which is a bulk modulus of 43.9 GPa.", "The r²SCAN+rVV10 gap changes by −56 meV when squeezed and by +56 meV when stretched, so dE/d ln V is 2.81 eV and dE/dP is −63.9 meV per GPa.", "The least direct gap changes by −40 meV when squeezed and by +41 meV when stretched, so its dE/d ln V is 2.04 eV and its dE/dP is −46.5 meV per GPa.", "To allow for noise, this repeat takes a kink 1.5 times as large as a first run would. It may leave a strained cell's shape less fully relaxed, and doesn't refine its search for the band edges."], "run_times": {"this_calculation": ["The learned potential PET-OMat, finite-difference Hessian to precondition DFT's relaxation, 4 runs (4 atoms): 7 to 8 s each on 4 vCPUs (Intel Xeon), summing to 29 s."]}}], "notes_on_the_results": {"notes": ["With 2% less and more volume (steps of 0.02 in ln V), and the shape and atoms relaxed, the pressure changes by +0.92 and −0.84 GPa, which is a bulk modulus of 44.0 GPa. Each 1% of volume changes a by 0.34% and c by 0.33%.", "The r²SCAN+rVV10 gap changes by −55 meV when squeezed and by +56 meV when stretched, so dE/d ln V is 2.79 eV and dE/dP is −63.3 meV per GPa.", "The least direct gap changes by −40 meV when squeezed and by +41 meV when stretched, so its dE/d ln V is 2.03 eV and its dE/dP is −46.1 meV per GPa."]}, "run_times": {"this_property": ["Our DFT code, r²SCAN+rVV10 relaxation in a fixed cell, 5 runs (4 atoms, 338 k-points): from 10 s (2 steps) to 13 s (3 steps) on 4 vCPUs (AMD EPYC), summing to 57 s.", "Our DFT code, r²SCAN+rVV10 single point with band energies, 3 runs (4 atoms, bands at 40 k-points): from 7 s (75 k-points) to 8 s (64 k-points) on 4 vCPUs (AMD EPYC), summing to 23 s.", "Together these used 5.3 vCPU-minutes."]}}